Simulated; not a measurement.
{"formula": "Sr6PoSe5", "space_group": "C2/m", "property": "Bader charges", "method": {"name": "r²SCAN+rVV10, with Bader's analysis of the density", "program": "our DFT code", "known_error": "In our tests on over 100 crystals, our DFT code's and VASP's mean charges of an element differed by 0.01 e in the median, and by about 0.3 e at most, in perchlorates, where our DFT code's match a calculation with all the electrons."}, "notes": ["A Bader charge is not an oxidation state: in a salt it's usually smaller, and in an alloy it also counts how the atoms share the space.", "Our own script averages the atoms' charges, and gives any maximum of the density on a bond between two like atoms of a non-metal or metalloid to those atoms.", "The values leave out spin–orbit coupling.", "The remaining notes are on the crystal's structure and ground state.", "Nearly all the compounds of Po from which the hull is built are copies of like elements' compounds, so a missing competing phase is likelier than usual.", "Without spin–orbit coupling, the gap in r²SCAN+rVV10 of a compound of Pb, Bi or Po can be far wider than the real one, as it is in PbTe and Bi₂Te₃.", "With spin–orbit coupling a gap in r²SCAN+rVV10 is usually too narrow, so it needn't be nearer the real one than the gap without."], "values": {"mean_charges_e": {"Sr": 1.5, "Po": -1.41, "Se": -1.51}, "mean_basin_volumes_Å3": {"Sr": 19.9, "Po": 51.8, "Se": 42.3}}, "structure": {"cell": {"a": 7.771, "b": 13.453, "c": 7.763, "beta": 109.52}, "sites": [["Sr", "4i", 0.2609, 0, 0.7426], ["Sr", "8j", 0.241, 0.3264, 0.7444], ["Po", "2a", 0, 0, 0], ["Se", "2d", 0, 0.5, 0.5], ["Se", "4g", 0, 0.3333, 0], ["Se", "4h", 0, 0.1644, 0.5]], "relaxed_in": "r²SCAN+rVV10", "starting_structure": "a guess, made by putting other elements into another crystal's structure, with its cell estimated from like compounds, by learned potentials and a fit to DFT's volumes"}, "ground_state": {"method": "r²SCAN+rVV10", "program": "our DFT code", "energy_above_hull_meV_per_atom": 23, "magnetic_order": "none"}, "run_times": {"this_property": ["Our DFT code, r²SCAN+rVV10 single point with Bader charges (12 atoms, 5×5×5 k-mesh): 22 s on 16 vCPUs (Intel Xeon)."]}}